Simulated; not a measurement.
{"formula": "AuAlSe2", "space_group": "Ibam", "property": "point defect", "of": {"defect": "Se on Al's site"}, "method": {"name": "r²SCAN+rVV10 supercell at one k-point, searched from several starting structures in PBEsol, corrected for its size, and set against HSE06's band edges", "program": "VASP 6.6.1, with our DFT code for the band edges and the permittivity, and pydefect 0.10.1 for the correction", "known_error": "This sort of defect wasn't checked systematically, but donors' levels deeper than 0.1 eV were 0.4 eV from measured ones on average, and anion vacancies' 0.6 eV, and localised holes were up to 0.8 eV too deep; formation energies were 0.5 eV off for Schottky and Frenkel pairs, nearly all in halides, and a like calculation of neutral oxygen vacancies was 0.8 eV off."}, "notes": ["Charges from +3 to −3 were calculated, in a supercell of 48 atoms whose images lie 11.3 Å apart. There, at one mean-value k-point, away from Γ, VASP relaxed 23 defect structures with PBEsol, and then, with r²SCAN+rVV10, the best at each charge that the defect held. A relaxation stops, often at its first step in the second functional, once it is predicted to gain under 4 meV more in the first or 8 meV in the second, and that gain is counted. One that runs out of steps may have up to 50 meV left. The size correction (after Kumagai and Oba) uses a static permittivity of 5.9 to 9.5 by axis.", "The remaining notes are on the crystal's structure and ground state.", "The gap in r²SCAN+rVV10 is typically 20 to 30% too narrow, by our tests.", "With spin–orbit coupling a gap in r²SCAN+rVV10 is usually too narrow, so it needn't be nearer the real one than the gap without."], "caution": "Some of these results are doubtful; see the notes after them.", "structure": {"cell": {"a": 6.598, "b": 9.407, "c": 6.189}, "sites": [["Au", "4c", 0, 0, 0], ["Al", "4b", 0.5, 0, 0.25], ["Se", "8j", 0.1911, 0.3551, 0]], "relaxed_in": "r²SCAN+rVV10", "starting_structure": "a guess, made by putting other elements into another crystal's structure, and relaxing or resizing it with learned potentials"}, "values": {"host_band_gap_eV": 2.03, "stable_charges": [0, -1, -3], "further_charges_may_be_stable": true, "transition_levels": [{"charges": "0/-1", "above_valence_band_eV": 0.4, "below_conduction_band_eV": 1.64, "kind": "hole localised at the defect"}, {"charges": "-1/-3", "above_valence_band_eV": 1.39, "below_conduction_band_eV": 0.64}], "formation_energy_with_fermi_level_at_valence_band_top_eV": {"+1": 2.35, "0": 2.02, "-1": 2.42, "-2": 3.93, "-3": 5.21}, "formation_energy_with_fermi_level_in_mid_gap_eV": 1.4, "growth_for_these_energies": {"favours_the_defect": "most", "chemical_potentials_from_elements_at_0_K_eV": {"Se": -0.18, "Al": -2.23}, "in_equilibrium_with": ["elemental Au", "solid AuSe from the Materials Project", "solid Al₂Se₃ (structure by analogy)"]}, "unpaired_electrons": {"0": 1, "-1": 0, "-3": 0}, "capture_of_a_carrier": {"charge_before": -3, "captures": "hole", "zero_phonon_line_eV": 1.28, "relaxation_energy_eV": 0.24, "mean_phonon_energy_meV": null, "huang_rhys_factor": null, "classical_barrier_to_nonradiative_capture_eV": null, "emission_peak_if_radiative_eV": 1.03, "emission_width_at_300_K_eV": 0.27}}, "ground_state": {"method": "r²SCAN+rVV10", "program": "our DFT code", "energy_above_hull_meV_per_atom": 1, "magnetic_order": "none"}, "notes_on_the_results": {"notes": ["Aligned by the mean electrostatic potential, HSE06's valence-band top lies 0.30 eV below r²SCAN+rVV10's, and its conduction-band bottom 0.14 eV above r²SCAN+rVV10's, whose gap is 1.60 eV with the supercell's settings. These values leave out spin–orbit coupling, which narrows the ground state's gap by 0.13 eV. Unless it is said below, a deep level stays put while those edges move, so its depth changes by that edge's shift.", "At the level (0/−1) the hole is localised on a pair of Se that were 3.50 Å apart. Its energy is taken from the orbital that it empties, in the distorted cell with that orbital filled, since r²SCAN would spread it out, and moves with the valence-band top from r²SCAN to HSE06. The level (−1/−3) takes more than one electron at once (negative U), and there the charge −2 lies 0.12 eV higher. It isn't known whether the defect can turn positive, since no starting structure put a second hole into the first one's distortion.", "At a charge of −1, it has 3 Se at 2.49 to 2.71 Å and 1 Al at 2.97 Å, where Al had 4 Se at 2.42 Å and 1 Al at 3.09 Å (of which 1 Se is now 3.50 Å away), and lies 0.8 Å off the site. At a charge of −3, it has 1 Al at 2.29 Å and 1 Se at 2.35 Å, where Al had 4 Se at 2.42 Å (of which 3 Se are now 3.20 to 3.59 Å away), and lies 1.2 Å off the site, and 2 Se atoms have moved 0.8 to 0.9 Å away from the defect's site. At a charge of 0 the defect has the localised hole. It is shared by two Se, which close from 3.50 to 3.10 Å and hold 39% and 28% of its orbital.", "At a charge of +1 it or the atoms near it can rearrange, but the best such structure that was found misses being stable by 0.33 eV where it comes nearest: it has 4 Se at 2.49 to 2.64 Å, where Al had 4 Se at 2.42 Å, and lies 0.5 Å off the site.", "At a charge of −3 the defect can capture a hole from the valence-band top, which frees 1.28 eV. The atoms then rearrange, by 23.1 amu^½ Å in mass-weighted distance, and give 0.24 eV to phonons, so the emission peaks at 1.03 eV. An atom moves by 1.5 Å or more, so that distance is too long if a like site lies nearer. By the forces that set off that motion, the phonons' mean energy is 20 meV, and so the Huang–Rhys factor is 12. That makes the band 0.17 eV wide at half its height in the cold, and 0.27 eV at 300 K. The two states' parabolas cross 1.1 eV up, which is the classical barrier to capture without light. Any error in HSE06's gap passes into these energies. This capture is at the level (−2/−3), 1.28 eV above the valence-band top and 0.76 eV below the conduction-band bottom. That isn't among the levels above, since the state at a charge of −2 misses being stable by 0.12 eV where it comes nearest. In that state, with one unpaired electron and 31% of the atoms' spin on one Se, it has 2 Se at 2.59 to 2.66 Å and 2 Au at 2.69 Å, where Al had 4 Se at 2.42 Å (of which 2 Se are now 3.32 to 3.55 Å away), and lies 1.4 Å off the site. One pair of parabolas doesn't describe so long a move, so the phonons' energy, the Huang–Rhys factor and the barrier can't be trusted. In our tests in GaN, this method's emission peaks were 0.15 to 0.9 eV too low.", "With the Fermi level less than 0.30 eV below the conduction-band bottom its energy is below zero, so it would form until it had pushed the Fermi level back.", "The size correction reaches 2.0 eV, so the energy at a charge of −3 is less sure. Only the nearest neighbours are listed, so longer bonds may be left out.", "The remaining notes are on the crystal's structure and ground state.", "Only estimates put some other structures of this formula higher, so one may still be lower. They rest partly on a stored DFT result in our DFT code's r²SCAN+D4, shifted by a fit to the scale of our DFT code's r²SCAN+rVV10, and partly on a structure that a learned potential relaxed, and DFT didn't."]}, "run_times": {"this_property": ["Our DFT code, r²SCAN single point, 2 runs (8 atoms): 5 s (48 k-points) and 9 s (192 k-points) on 4 vCPUs (AMD EPYC).", "Our DFT code, r²SCAN single point with band energies, 5 runs (8 atoms, 48 k-points): from 5 s (bands at 7 k-points) to 16 s (bands at 76 k-points) on 4 vCPUs (AMD EPYC), summing to 38 s.", "Our DFT code, HSE06 single point with band energies (8 atoms, 48 k-points, bands at 2 k-points): 20 s on 16 vCPUs (AMD EPYC).", "Our DFT code, r²SCAN single point with band energies (8 atoms, 5×5×5 k-mesh, bands at 4 k-points): 9 s on 4 vCPUs (Intel Xeon).", "Our DFT code, r²SCAN DFPT Γ-point phonons, permittivity and Born charges with their ground state (8 atoms, 72 k-points, further k-points of its own for the field's response): 40 s on 16 vCPUs (Intel Xeon).", "pydefect, finite-size charge corrections, 31 runs: 2 to 4 s each on 4 vCPUs, summing to 92 s.", "Its runs, timed or not, include those on the perfect crystal, and any on an element, but not those behind its hull of competing phases."]}}